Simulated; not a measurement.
{"material": "amorphous SiO₂/largely crystalline HfO₂ with an oxide layer of 50% B and 50% Ce", "family": "dipole layers between amorphous silica and largely crystalline hafnia", "design": {"dopant": "B", "codopant": "Ce", "share": 50}, "added_cations_1e14_per_cm2": {"B": 3.63, "Ce": 3.63}, "method": "Learned potentials made this structure. NEP89 quenched the two films, and PET-MAD relaxed them, and then, with every mass set to 25 u, melted the middle of the stack at 5000 K, held it at 3200 K for 4.5 ps, cooled it to 1400 K in 9 ps and then to 100 K, and relaxed it. r²SCAN at 500 eV (PAW, Γ point, dipole correction) then relaxed it for up to 12 steps, towards 0.12 eV/Å. Atoms tagged 0 stayed where the potentials put them, and those tagged 2 moved as one body. The undoped stacks' and crystalline oxides' values were calculated beforehand in the DFT code, with the same PAW files. A threshold shift is the vacuum step of a blank, which is the same stack with a layer of HfO₂, less this stack's.", "check_against_measurements": "This method missed its check: for six elements, differences between mean shifts were 0.32 V off, where 0.25 was allowed and predicting no change gives 0.44. That supports a large change's direction, and not its size. The other quantities are unchecked. No measured shift was compared for B. No measured shift was compared for Ce.", "limits": "There is no silicon channel, gate metal or fixed charge, and the layer was put at the interface by hand. The potentials have no explicit long-range electrostatics. PET-MAD's energies favour large dipoles more than r²SCAN's do, so it probably exaggerates differences between layers. The slab's free faces can set its gap. The melt's height is fixed by an assumed volume for each oxide, which the added thickness mostly repeats.", "note": "This is one small glass. Its step scatters from glass to glass by 0.6 to 1.2 V, depending on the layer, so only the mean of many is a prediction. A state's shares are as the DFT code divides it among the atoms, and another division would give other shares.", "zero_of_the_shifts": "The blank only adds HfO₂ to HfO₂, which should shift nothing, yet its vacuum step lies 0.26 ± 0.05 V from that of the stack with no layer, for an unknown cause. So the zero of these shifts is unsure by about that much, and those from the blank were mostly more negative than the measured ones.", "threshold_shift_of_all_cells_V": {"mean": -0.518, "standard_error": 0.064, "cells": 124, "mean_from_the_stack_with_no_layer": -0.257}, "r2SCAN": {"vacuum_step_hafnia_less_silica_eV": 0.357, "slab_gap_eV": 0.492, "highest_filled_state_shares": {"Si": 0.0, "O": 0.96, "Hf": 0.04, "B": 0.0, "Ce": 0.0}, "lowest_empty_state_shares": {"Si": 0.0, "O": 0.03, "Hf": 0.0, "B": 0.0, "Ce": 0.96}, "threshold_shift_V": -1.208, "largest_force_left_eV_per_angstrom": 0.078, "dopants": {"B": {"effective_coordination_number": 2.94, "oxygen_bond_angstrom": 1.373, "share_of_its_oxygens_on_Si": 0.0, "share_of_its_oxygens_on_Hf": 0.5}, "Ce": {"effective_coordination_number": 4.07, "oxygen_bond_angstrom": 2.194, "share_of_its_oxygens_on_Si": 0.06, "share_of_its_oxygens_on_Hf": 0.76}}, "Si_O_Si_bridges": 47, "oxygens_on_one_Si": 3, "O_O_bonds": 0}, "structure_from_the_learned_potentials": {"cell_angstrom": [10.5, 10.5, 29.0], "elements": "Si O Si O O O O O O Si O O O O Si Si O Si O Si O O O O Si O Si Si O O Si O O Si Si Si O O O Si O Si O O O Si Si Si Si O O O O O O O O O O O Si Si O O Si O O Si O O O O O O O Hf Hf O O Hf O O O Hf O O Hf O Hf O O Hf O Hf O O Hf Hf O O Hf O O Hf O O O O Hf Hf Hf O O O O O Hf O Hf O O O O O O O O Hf Hf O O O Hf Hf Hf O O O O O O Hf Hf O O B O O O O Ce O O O O O B Ce O Ce O O B O Ce B", "tags": "0001010000110101000111100111100111110110010100100001100100011101111000111121211111212121212121111122121121212222111221222221121112212212122212221111111111111111111111", "positions_angstrom": [[9.522, 5.212, 6.406], [1.116, 10.161, 7.617], [8.882, 2.516, 6.4], [1.57, 9.899, 11.566], [2.77, 6.05, 5.574], [8.193, 3.242, 12.31], [8.828, 3.955, 5.623], [6.67, 3.954, 8.972], [2.35, 8.626, 5.692], [1.227, 9.735, 6.027], [0.479, 7.636, 12.441], [9.395, 5.584, 12.405], [7.623, 1.512, 6.132], [4.661, 8.321, 10.03], [9.323, 7.994, 6.346], [3.359, 4.456, 9.142], [2.025, 3.406, 5.312], [4.542, 7.228, 8.857], [2.175, 1.933, 7.362], [2.785, 0.303, 11.03], [8.454, 1.507, 10.34], [0.8, 1.846, 9.544], [2.526, 1.88, 11.449], [5.944, 7.46, 8.038], [6.15, 8.318, 6.658], [4.157, 10.247, 11.717], [9.471, 7.168, 12.04], [10.245, 8.154, 9.39], [2.873, 0.299, 9.416], [8.635, 5.38, 7.774], [1.447, 2.0, 5.905], [7.892, 9.716, 11.096], [6.045, 2.321, 10.929], [8.085, 9.919, 12.822], [9.339, 4.176, 11.66], [1.394, 2.845, 10.694], [1.71, 0.561, 5.184], [4.217, 3.12, 9.384], [5.681, 8.117, 12.53], [3.375, 7.465, 6.142], [9.518, 6.581, 5.564], [7.495, 1.958, 11.597], [7.717, 8.217, 6.238], [4.228, 5.769, 9.521], [3.365, 7.484, 7.768], [2.111, 4.739, 6.288], [1.607, 8.264, 11.498], [8.258, 4.146, 8.749], [6.875, 0.624, 7.299], [3.033, 4.495, 7.583], [9.944, 7.774, 7.852], [0.744, 10.066, 15.868], [0.216, 3.251, 11.752], [5.924, 9.937, 6.751], [8.842, 2.826, 7.997], [9.975, 9.744, 9.641], [4.935, 7.755, 5.687], [0.576, 4.932, 6.786], [10.242, 9.147, 5.658], [1.265, 7.87, 9.933], [8.533, 10.458, 9.784], [5.748, 2.692, 9.369], [5.98, 1.523, 8.291], [9.295, 7.31, 10.416], [4.488, 8.582, 11.621], [9.048, 4.4, 10.107], [8.459, 8.096, 12.887], [1.67, 0.915, 8.514], [10.326, 1.927, 6.028], [8.086, 10.448, 8.144], [2.05, 4.198, 10.088], [3.08, 7.816, 11.97], [8.847, 10.398, 17.148], [4.391, 1.428, 15.348], [1.348, 4.545, 23.811], [6.514, 7.742, 14.364], [8.353, 5.99, 22.281], [7.638, 3.353, 18.718], [6.954, 5.9, 17.711], [8.463, 6.119, 16.439], [2.613, 7.708, 15.109], [1.485, 1.04, 20.038], [6.596, 2.155, 21.805], [6.552, 1.796, 19.606], [1.342, 2.102, 23.749], [3.398, 1.331, 17.968], [3.097, 3.398, 23.388], [1.284, 6.312, 20.202], [6.598, 3.405, 23.392], [1.285, 2.176, 16.203], [4.851, 9.796, 23.808], [9.974, 7.212, 19.608], [10.095, 7.397, 21.79], [3.092, 6.942, 19.568], [8.313, 0.891, 20.116], [7.526, 6.075, 14.735], [7.289, 9.172, 18.028], [4.284, 9.942, 18.604], [6.601, 10.124, 21.995], [8.354, 9.802, 23.806], [3.237, 2.375, 19.666], [3.101, 4.869, 21.996], [8.302, 5.942, 20.154], [2.642, 0.665, 16.149], [10.098, 10.124, 21.984], [4.846, 6.022, 20.093], [3.096, 2.148, 21.8], [5.522, 8.421, 18.434], [4.851, 0.739, 22.286], [10.101, 8.651, 23.374], [1.349, 0.736, 22.273], [10.09, 2.151, 21.794], [0.521, 8.71, 18.567], [2.245, 3.861, 18.827], [4.886, 8.548, 15.273], [8.349, 2.109, 23.757], [4.851, 5.987, 22.284], [6.255, 0.436, 18.169], [3.103, 8.65, 23.378], [6.611, 7.403, 21.799], [3.105, 7.396, 21.795], [3.103, 10.12, 21.987], [4.845, 4.548, 23.816], [8.592, 8.703, 19.408], [2.206, 3.358, 13.563], [1.351, 7.354, 23.743], [4.738, 0.833, 20.186], [9.294, 9.433, 15.456], [6.566, 5.143, 19.427], [8.361, 7.359, 23.756], [6.6, 4.875, 22.002], [7.401, 9.594, 14.325], [8.349, 0.743, 22.279], [1.35, 5.982, 22.277], [1.439, 8.098, 16.71], [4.844, 2.105, 23.762], [10.08, 6.085, 17.931], [4.856, 7.355, 23.754], [8.35, 4.553, 23.813], [10.1, 4.869, 21.992], [3.125, 8.847, 19.676], [6.606, 8.652, 23.384], [10.097, 3.399, 23.384], [1.352, 9.796, 23.798], [4.764, 4.112, 13.966], [3.936, 7.607, 15.068], [0.582, 4.311, 14.951], [7.676, 8.149, 16.328], [9.53, 10.496, 13.52], [10.119, 7.623, 15.791], [4.209, 2.082, 13.525], [2.371, 6.601, 17.714], [3.003, 9.456, 17.087], [2.861, 4.949, 15.195], [8.929, 4.083, 16.798], [7.179, 0.897, 12.736], [1.87, 4.277, 14.518], [0.5, 1.9, 14.215], [2.279, 0.856, 14.049], [0.92, 4.329, 17.356], [4.624, 6.392, 14.646], [5.188, 3.361, 19.556], [8.817, 3.337, 17.948], [9.938, 2.675, 18.36], [10.182, 0.336, 19.068], [4.118, 5.113, 14.594]]}, "structure_after_r2SCAN": {"cell_angstrom": [10.5, 10.5, 29.0], "elements": "Si O Si O O O O O O Si O O O O Si Si O Si O Si O O O O Si O Si Si O O Si O O Si Si Si O O O Si O Si O O O Si Si Si Si O O O O O O O O O O O Si Si O O Si O O Si O O O O O O O Hf Hf O O Hf O O O Hf O O Hf O Hf O O Hf O Hf O O Hf Hf O O Hf O O Hf O O O O Hf Hf Hf O O O O O Hf O Hf O O O O O O O O Hf Hf O O O Hf Hf Hf O O O O O O Hf Hf O O B O O O O Ce O O O O O B Ce O Ce O O B O Ce B", "tags": "0001010000110101000111100111100111110110010100100001100100011101111000111121211111212121212121111122121121212222111221222221121112212212122212221111111111111111111111", "positions_angstrom": [[9.522, 5.212, 6.406], [1.116, 10.161, 7.617], [8.882, 2.516, 6.4], [1.551, 9.843, 11.467], [2.77, 6.05, 5.574], [8.237, 3.103, 12.354], [8.828, 3.955, 5.623], [6.67, 3.954, 8.972], [2.35, 8.626, 5.692], [1.227, 9.735, 6.027], [0.458, 7.592, 12.407], [9.422, 5.487, 12.421], [7.623, 1.512, 6.132], [4.58, 8.371, 9.971], [9.323, 7.994, 6.346], [3.365, 4.449, 9.145], [2.025, 3.406, 5.312], [4.542, 7.228, 8.857], [2.175, 1.933, 7.362], [2.778, 0.26, 10.994], [8.448, 1.401, 10.397], [0.796, 1.824, 9.548], [2.522, 1.824, 11.454], [5.944, 7.46, 8.038], [6.15, 8.318, 6.658], [4.125, 10.191, 11.73], [9.465, 7.067, 12.032], [10.215, 8.087, 9.405], [2.899, 0.308, 9.388], [8.635, 5.38, 7.774], [1.447, 2.0, 5.905], [7.76, 9.587, 11.044], [6.059, 2.304, 10.916], [7.893, 9.745, 12.78], [9.333, 4.084, 11.673], [1.411, 2.808, 10.704], [1.71, 0.561, 5.184], [4.225, 3.116, 9.37], [5.668, 7.948, 12.357], [3.375, 7.465, 6.142], [9.518, 6.581, 5.564], [7.455, 1.866, 11.625], [7.717, 8.217, 6.238], [4.228, 5.773, 9.524], [3.365, 7.484, 7.768], [2.111, 4.739, 6.288], [1.582, 8.209, 11.46], [8.258, 4.146, 8.749], [6.875, 0.624, 7.299], [3.033, 4.495, 7.583], [9.944, 7.774, 7.852], [0.424, 9.448, 15.769], [0.231, 3.204, 11.749], [5.924, 9.937, 6.751], [8.842, 2.826, 7.997], [9.928, 9.667, 9.682], [4.935, 7.755, 5.687], [0.576, 4.932, 6.786], [10.242, 9.147, 5.658], [1.242, 7.794, 9.904], [8.482, 10.375, 9.798], [5.755, 2.691, 9.372], [5.98, 1.523, 8.291], [9.277, 7.205, 10.406], [4.445, 8.527, 11.574], [9.023, 4.335, 10.129], [8.432, 7.965, 12.873], [1.67, 0.915, 8.514], [10.326, 1.927, 6.028], [8.086, 10.448, 8.144], [2.063, 4.167, 10.102], [3.049, 7.76, 11.938], [8.502, 9.85, 16.999], [4.051, 0.898, 15.416], [0.847, 3.769, 23.632], [6.185, 7.439, 14.265], [7.852, 5.214, 22.102], [7.132, 2.724, 18.466], [6.457, 5.28, 17.444], [7.988, 5.55, 16.218], [2.24, 7.069, 14.957], [1.008, 0.322, 19.883], [6.095, 1.378, 21.626], [6.093, 1.153, 19.438], [0.84, 1.325, 23.569], [2.872, 0.643, 17.871], [2.596, 2.621, 23.208], [0.725, 5.523, 19.98], [6.097, 2.628, 23.212], [0.833, 1.584, 16.136], [4.35, 9.019, 23.628], [9.451, 6.596, 19.475], [9.594, 6.621, 21.611], [2.58, 6.168, 19.451], [7.808, 0.172, 19.9], [7.167, 5.711, 14.456], [6.895, 8.68, 17.858], [3.86, 9.232, 18.45], [6.1, 9.348, 21.815], [7.853, 9.026, 23.626], [2.843, 1.709, 19.556], [2.6, 4.092, 21.816], [7.816, 5.251, 19.946], [2.228, 0.049, 16.038], [9.597, 9.347, 21.805], [4.361, 5.312, 19.881], [2.595, 1.371, 21.62], [5.18, 7.814, 18.186], [4.35, -0.038, 22.106], [9.6, 7.875, 23.194], [0.848, -0.041, 22.094], [9.589, 1.375, 21.615], [0.086, 8.068, 18.427], [1.916, 3.272, 18.82], [4.39, 8.234, 14.87], [7.848, 1.333, 23.578], [4.35, 5.21, 22.105], [5.78, -0.132, 17.948], [2.602, 7.873, 23.198], [6.11, 6.626, 21.62], [2.604, 6.619, 21.616], [2.602, 9.344, 21.808], [4.344, 3.771, 23.636], [8.133, 8.086, 19.246], [2.1, 3.055, 13.71], [0.85, 6.578, 23.564], [4.297, 0.125, 20.008], [8.999, 8.935, 15.301], [6.098, 4.512, 19.177], [7.86, 6.582, 23.577], [6.099, 4.099, 21.823], [7.105, 9.323, 14.202], [7.848, -0.034, 22.1], [0.849, 5.205, 22.098], [1.038, 7.475, 16.571], [4.343, 1.328, 23.582], [9.5, 5.545, 17.749], [4.355, 6.579, 23.575], [7.849, 3.776, 23.633], [9.599, 4.093, 21.812], [2.727, 8.059, 19.458], [6.105, 7.876, 23.204], [9.596, 2.622, 23.204], [0.851, 9.019, 23.619], [4.765, 3.673, 14.074], [3.554, 7.166, 14.812], [0.571, 4.016, 15.184], [7.257, 7.665, 16.132], [9.312, 10.311, 13.528], [9.725, 7.087, 15.62], [4.025, 1.706, 13.676], [1.813, 5.877, 17.57], [2.637, 8.795, 16.889], [2.936, 4.454, 15.398], [8.448, 3.498, 16.556], [7.063, 0.771, 12.708], [1.857, 3.913, 14.757], [0.236, 1.677, 14.184], [1.952, 0.513, 13.986], [0.441, 3.861, 17.534], [4.399, 6.014, 14.462], [4.712, 2.68, 19.4], [8.325, 2.758, 17.718], [9.451, 2.151, 18.206], [9.756, -0.282, 18.934], [4.081, 4.684, 14.646]]}, "run_times": ["melt and quench of 2 cells with the learned potential PET-MAD, 64 runs (166 atoms): 3,548 to 6,232 s each on 4 vCPUs (AMD EPYC, Intel Xeon).", "r²SCAN relaxation, 127 runs (166 atoms): 503 to 9,206 s each on 16 vCPUs (AMD EPYC, Intel Xeon).", "HSE06 single point, 4 runs (166 atoms): 653 to 1,732 s each on 16 vCPUs (AMD EPYC, Intel Xeon)."]}